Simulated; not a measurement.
{"formula": "GeSi", "space_group": "F-43m", "property": "a dopant's or impurity's charge states, levels and formation energy", "of": {"defect": "Bi on Ge's site"}, "series": ["Guests on Ge's site in GeSi (F-43m)", "Bi on Ge's site in different crystals"], "results": {"r²SCAN": {"method": {"name": "r²SCAN supercell at one k-point, searched from several starting structures in PBEsol, corrected for its size, and set against HSE06's band edges, with the energies of the states that are stable or nearly so from a larger supercell of 128 atoms at four k-points", "program": "VASP 6.6.1 for the supercells and the alignment of the band edges, and our DFT code for the host's permittivities, gap in HSE06 and competing phases, with our own scripts for the search, the relaxations and the size correction", "known_error": "As it's run here, 16 levels of single donors were 0.12 eV from measured ones on average, or 39% of their mean depth. It gave no value for 4 more, which may be the harder ones. The tests of the method as it's run here weren't blind: the calculation, and our rules for which values count, were refined after results on those cases had been seen, though nothing was fitted to them. With earlier builds and no larger supercell, a blind test missed our pass mark on 20 donors, whose depths were 0.15 eV from measured ones on average (75% of the mean depth). Formation energies were checked only for 8 interstitial 3d metals in Si, and were 0.43 eV (16%) from measured ones on average, and mostly too low.", "formation_energies": "They are VASP's, all lowered by 0.08 eV, which is our DFT code's difference from it on single points at a charge of +1, each with its own elements. That is because VASP's PAW files here are lighter."}, "values": {"host_band_gap_in_HSE06_eV": 1.09, "stable_charges": [1, 0], "transition_levels": [{"charges": "+1/0", "rests_on": "a hydrogen-like model with r²SCAN's band mass", "above_valence_band_eV": 1.07, "below_conduction_band_eV": 0.02, "kind": "shallow donor"}], "formation_energy_with_fermi_level_at_valence_band_top_eV": {"+1": 0.99, "0": 2.06, "-1": 3.42}, "formation_energy_with_fermi_level_in_mid_gap_eV": 1.54, "growth_for_these_energies": {"favours_the_defect": "most", "chemical_potentials_from_elements_at_0_K_eV": {"Bi": 0.0, "Ge": 0.0}, "in_equilibrium_with": ["the phases into which the crystal would decompose, in its place", "elemental Bi", "elemental Ge"]}}, "bader_charges": {"method": "Bader's partition of r²SCAN's density in our DFT code, on VASP's structures and spins, in units of e. They are usually much smaller than formal charges.", "by_the_cell's_charge": {"+1": {"guest": -0.2, "atom_that_it_replaces": -0.34, "nearest_neighbours": [{"element": "Si", "count": 4, "mean_charge": 0.29, "in_the_perfect_crystal": 0.34}]}}}, "second_code": {"method": "Our DFT code repeated the stable states in r²SCAN as single points on VASP's structures and spins, with its own PAW files and its own energies of the elements. It then searched each for a lower electronic state, with the spin free and the atoms held. The structures, the band edges, any change in a larger supercell and any hydrogen-like estimate are taken from the first calculation, so those aren't checked.", "formation_energy_from_the_elements_in_mid_gap": {"VASP_eV": 1.62, "dft_eV": 1.54, "difference_as_percent": -5.1}, "search_by_charge": {"+1": "It found no state more than 0.05 eV lower."}}}, "HSE06": {"method": {"name": "HSE06 supercell at one k-point, with the atoms relaxed from where r²SCAN left them after a search in PBEsol, and corrected for its size, with r²SCAN's changes of energy in a larger supercell of 128 atoms at four k-points", "program": "Our DFT code, after the semilocal runs in VASP 6.6.1, with our own scripts for the search, the relaxations and the size correction", "known_error": "As it's run here, 19 levels of single donors were 0.10 eV from measured ones on average, or 32% of their mean depth. It gave no value for 1 more, which may be the harder ones. The tests of the method as it's run here weren't blind: the calculation, and our rules for which values count, were refined after results on those cases had been seen, though nothing was fitted to them. With an earlier build of VASP, no larger supercell and the atoms held, a blind test missed our pass mark on 20 donors, whose depths were 0.13 eV from measured ones on average (59% of the mean depth)."}, "values": {"host_band_gap_eV": 1.09, "stable_charges": [1, 0], "transition_levels": [{"charges": "+1/0", "rests_on": "a hydrogen-like model with r²SCAN's band mass", "above_valence_band_eV": 1.07, "below_conduction_band_eV": 0.02, "kind": "shallow donor"}]}}, "DD-RSH-CAM": {"method": {"name": "DD-RSH-CAM supercell at one k-point, with the atoms relaxed from where r²SCAN left them after a search in PBEsol, and corrected for its size, with r²SCAN's changes of energy in a larger supercell of 128 atoms at four k-points", "program": "Our DFT code, after the semilocal runs in VASP 6.6.1, with our own scripts for the search, the relaxations and the size correction", "known_error": "As it's run here, 20 levels of single donors were 0.15 eV from measured ones on average, or 50% of their mean depth, and mostly too deep. The tests of the method as it's run here weren't blind: the calculation, and our rules for which values count, were refined after results on those cases had been seen, though nothing was fitted to them. With an earlier build of VASP, no larger supercell and the atoms held, a blind test missed our pass mark on 17 donors, whose depths were 0.19 eV from measured ones on average (79% of the mean depth)."}, "values": {"host_band_gap_eV": 1.01, "stable_charges": [1, 0], "transition_levels": [{"charges": "+1/0", "above_valence_band_eV": 0.97, "below_conduction_band_eV": 0.04, "doubt": "One of its states may have a widely spread carrier, so it is less sure"}]}}}, "agreement": "The functionals r²SCAN, HSE06 and DD-RSH-CAM agree that this defect can turn positive (a donor level), and that it is stable at a charge of +1 and 0. A level counts here however deep it is, and needn't dope the crystal. The one level that can be compared is (+1/0): r²SCAN, HSE06 and DD-RSH-CAM put it 98%, 98% and 96% of the way up their gaps, and differ by 2% of the gap. In r²SCAN and HSE06 it is taken as shallow, with a hydrogen-like model's depth. These results aren't independent: the hybrids start from r²SCAN's structures and spins, or from each other's, and try no other charge, and r²SCAN takes HSE06's band edges.", "formation_energy_from_the_elements_in_mid_gap": {"about": "The guest comes from its element at 0 K, and any atom that it replaces returns to its own, so no compound limits their chemical potentials. The Fermi level is in the middle of HSE06's gap, and each method has its own lowest charge there. The elements have r²SCAN's structures and magnetic orders in each method, but for weak moments and moves worth under 0.05 eV, and any change that r²SCAN found in a larger supercell is added in each. Unless it's noted otherwise, the r²SCAN and rev-vdW-DF2 values are VASP's, shifted by our DFT code's difference from it on single points in r²SCAN. The HSE06 value comes from the same code and supercells as its levels, with no dispersion forces. The rev-vdW-DF2 value comes from single points in VASP on r²SCAN's structures and spins, at each charge within 0.5 eV of the lowest in r²SCAN. HSE06's and rev-vdW-DF2's formation energies haven't been checked against measurements.", "r²SCAN": {"program": "VASP, shifted towards our DFT code", "charge": 1, "energy_eV": 1.54}, "HSE06": {"program": "our DFT code", "charge": 1, "energy_eV": 1.5, "by_charge_with_fermi_level_at_valence_band_top_eV": {"+1": 0.95}}, "rev-vdW-DF2": {"program": "VASP, shifted towards our DFT code", "charge": 1, "energy_eV": 1.64}, "agreement": {"on_the_sign": "they agree", "spread_eV": 0.14, "spread_as_percent_of_the_mean_size": 9}}, "explaining_quantities": {"about": "These are for the first supercell, and the charges that came out stable, except those whose energy is only an estimate. Each functional relaxes from the last one's structure, and stops once it's predicted to gain under 8 meV more (16 in r²SCAN, after its first step), so distances may be a few hundredths of an Å off its own minimum, or still the last one's. One k-point can split bonds that should be equal, by as much as 6% for a soft centre in a narrow gap, and so a splitting of that size doesn't show a real distortion. A guest's move off its site may be false too. Orbitals are Kohn–Sham ones at the supercell's one k-point, which misses the band edges, and count from that functional's own valence-band top with no correction for the cell's charge, so they aren't transition levels. The nearest atoms needn't all be bonded.", "host_band_edges_on_r²SCAN's_structure_with_the_mean_potentials_aligned": {"r²SCAN": {"valence_band_top_eV": 0.0, "conduction_band_bottom_eV": 0.78}, "HSE06": {"valence_band_top_eV": -0.21, "conduction_band_bottom_eV": 0.89}}, "host_static_permittivity_in_r²SCAN_principal_values": [13.0, 13.0, 13.0], "r²SCAN": {"moments_and_shares": "within VASP's atomic spheres", "nearest_atoms_of_the_replaced_atom_Å": {"Si": [2.4, 2.4, 2.41, 2.4]}, "by_charge": {"+1": {"no_atom_moved_in_this_functional": true, "nearest_atoms_Å": {"Si": [2.62, 2.62, 2.62, 2.62]}, "guest_off_its_site_Å": 0.05, "largest_move_of_a_host_atom_Å": 0.25, "the_cell's_moment_μB": 0, "highest_filled_orbital": {"eV": -0.23, "percent_on_the_guest": 4}, "lowest_empty_orbital": {"eV": 1.06, "percent_on_the_guest": 9}}}}, "HSE06": {"moments_and_shares": "Hirshfeld's and Voronoi's, in our DFT code", "nearest_atoms_of_the_replaced_atom_Å": {"Si": [2.4, 2.4, 2.41, 2.4]}, "by_charge": {"+1": {"nearest_atoms_Å": {"Si": [2.59, 2.6, 2.61, 2.61]}, "guest_off_its_site_Å": 0.04, "largest_move_of_a_host_atom_Å": 0.23, "the_cell's_moment_μB": 0, "highest_filled_orbital": {"eV": -0.32, "percent_on_the_guest": 2}, "lowest_empty_orbital": {"eV": 1.42, "percent_on_the_guest": 4}}}}, "DD-RSH-CAM": {"moments_and_shares": "Hirshfeld's and Voronoi's, in our DFT code", "nearest_atoms_of_the_replaced_atom_Å": {"Si": [2.4, 2.4, 2.41, 2.4]}, "by_charge": {"+1": {"nearest_atoms_Å": {"Si": [2.6, 2.6, 2.61, 2.61]}, "guest_off_its_site_Å": 0.04, "largest_move_of_a_host_atom_Å": 0.23, "the_cell's_moment_μB": 0, "highest_filled_orbital": {"eV": -0.29, "percent_on_the_guest": 2}, "lowest_empty_orbital": {"eV": 1.33, "percent_on_the_guest": 3}}, "0": {"no_atom_moved_in_this_functional": true, "nearest_atoms_Å": {"Si": [2.63, 2.63, 2.64, 2.64]}, "guest_off_its_site_Å": 0.06, "largest_move_of_a_host_atom_Å": 0.28, "the_cell's_moment_μB": 1, "moment_on_the_guest_μB": 0.03, "highest_filled_orbital": {"eV": 0.98, "percent_on_the_guest": 3}, "lowest_empty_orbital": {"eV": 1.36, "percent_on_the_guest": 3}}}}}, "structure": {"host": {"relaxed_in": "r²SCAN", "relaxed_by": "our DFT code", "cell": {"a": 5.547}, "sites": [["Ge", "4a", 0, 0, 0], ["Si", "4c", 0.25, 0.25, 0.25]], "starting_structure": "a calculated one from the Materials Project"}, "defect_in_r²SCAN": {"supercell_vectors_Å": [[-8.32, 0.0, 8.32], [0.0, 8.32, 8.32], [-8.32, 8.32, 0.0]], "the_16_nearest_atoms_from_the_guest_by_charge_Å": {"+1": [["Si", 1.5, -1.55, -1.48], ["Si", -1.48, -1.55, 1.5], ["Si", -1.53, 1.48, -1.53], ["Si", 1.54, 1.47, 1.54], ["Ge", 0.02, 2.76, -2.8], ["Ge", -2.8, 2.76, 0.02], ["Ge", 2.81, 2.76, -0.01], ["Ge", -0.01, 2.76, 2.81], ["Ge", 2.8, -0.04, -2.79], ["Ge", -2.79, -0.04, 2.8], ["Ge", -2.8, -0.08, -2.8], ["Ge", 2.81, -0.08, 2.81], ["Ge", -2.79, -2.85, -0.02], ["Ge", -0.02, -2.85, -2.79], ["Ge", 2.8, -2.85, 0.04], ["Ge", 0.04, -2.85, 2.8]]}}}, "notes": {"on all the methods": ["Charges from +1 to −1 were calculated, in a supercell of 54 atoms whose images lie 11.8 Å apart. There, at one mean-value k-point, away from Γ, VASP relaxed 34 defect structures with PBEsol, and then, with r²SCAN, the best at each charge that the defect held. A relaxation stops, often at its first step in the second functional, once it is predicted to gain under 4 meV more in the first or 8 meV in the second (16 after its first step), and that gain is counted. One that runs out of steps may have up to 50 meV left. The size correction (after Kumagai and Oba) uses a static permittivity of 13.0. Of the structures in PBEsol, 20 began from random distortions, at charges of +1, 0 and −1. Where PBEsol left other forms near the best there, the lowest few were relaxed in r²SCAN too. Next, two in PBEsol began from the best structure of a nearby charge. Of the forms from PBEsol, the best with the guest on its site was also relaxed in r²SCAN, however high it lay, at −1. That stage found no clearly lower state that is counted.", "Spin–orbit coupling is left out, and could move a level in the 6p shell of Bi by half an eV or more, though hardly one in its 6s shell.", "Only the nearest neighbours are listed, so longer bonds may be left out.", "Every value leaves out spin–orbit coupling, which in r²SCAN narrows the host's gap by 0.06 eV (7%).", "The host was relaxed with its symmetry kept. On a coarser k-mesh that both codes took, VASP's gap with the supercell's PAW files differs from our DFT code's in HSE06 by +0.009 eV (+0.9%), and in DD-RSH-CAM by +0.058 eV (+5.8%). The conduction-band bottom is set by our DFT code's gap, so depths below it from VASP's cells would change by as much against VASP's own.", "DD-RSH-CAM's share of exact exchange comes from the electronic permittivity in r²SCAN, and wasn't made self-consistent. Fitted to the screening in the random-phase approximation on r²SCAN's bands, its inverse range is 1.22 Å⁻¹.", "The search can still miss a lower structure. In 91 settled defects of a random sample, twelve further random starting structures at each charge that they held lowered the least energy at some Fermi level by over 0.1 eV in 11, in r²SCAN's first supercell. The median of those falls was 0.4 eV (17% of the gap), and the largest 1.9 eV. Counting unstable charges too, 27 of 424 states fell by over 0.1 eV. This record's values include no such further random structures.", "To scale any error here, 0.1 eV is 9.1% of this crystal's gap in HSE06. The tests and other runs of ours that the methods' notes cite mostly used earlier builds of the programs."], "on r²SCAN": ["Aligned by the mean electrostatic potential, HSE06's valence-band top lies 0.21 eV below r²SCAN's, and its conduction-band bottom 0.11 eV above r²SCAN's, whose gap is 0.78 eV with the supercell's settings. Unless it is said below, a deep level stays put while those edges move, so its depth changes by that edge's shift.", "With r²SCAN, VASP also relaxed the states that are stable or nearly so in a larger supercell, of 128 atoms whose images lie 15.7 Å apart, and corrected them likewise. That changed their energies by −0.04 eV at +1, −0.11 eV at 0 and +0.05 eV at −1. In that cell they and the perfect crystal were last relaxed with four k-points in place of one, which by itself changed their energies by up to 0.04 eV, except that a state with a trapped or a widely spread carrier kept one, and takes that change from a state without it. The results include those changes, while the structures are the first cell's. Any other charge takes the change of the nearest one that was repeated. Counting from the valence-band top, the first cell alone gave (+1/0) shallow, about 0.022 eV from the conduction-band bottom by a hydrogen-like model.", "The level (+1/0) is shallow: no deeper state of its electron was found by a search that began in PBEsol, and a hydrogen-like model with a calculated band mass of 0.28 free-electron masses binds it by roughly 0.022 eV. No negative state was found to be stable in the gap (though the crossing (+1/−1) lies only 0.12 eV inside the conduction band).", "At a charge of +1, it has 4 Si at 2.62 Å, where Ge had 4 Si at 2.40 Å.", "At a charge of −1 it or the atoms near it can rearrange, but the best such structure that was found misses being stable by 0.26 eV where it comes nearest: it has 4 Si at 2.67 to 3.26 Å, where Ge had 4 Si at 2.40 Å, and lies 0.6 Å off the site, and one Si atom has moved 1.4 Å away from the defect's site.", "These energies put the crystal 14 meV per atom above its competing phases of other formulas, which is within the functional's error, so it is taken as level with them, which narrows the chemical potentials' range or fixes them.", "The chemical potentials rest on energies at 0 K in r²SCAN, by our DFT code, of the elements, the host and any competing phases, each relaxed within its symmetry and searched for lower magnetic states in small cells. Those phases were picked from lists of known and predicted crystals by earlier calculations and learned potentials' estimates, so one may have been missed. Unmeasured cells that seem to be only the host with a little of the guest weren't counted."], "on HSE06": ["Our DFT code then relaxed the perfect cell and three of the defect's structures in HSE06, on the same lattice. The perfect cell's atoms hardly moved. The valence-band top is the perfect cell's highest level, moved by HSE06's step from its k-point to the true top, and the gap of 1.1 eV is HSE06's by our DFT code.", "At each structure's end our DFT code searched for a lower electronic state, with the net spin free. The atoms were held in that search, so it can miss a state that is lower only once they have moved. For the states that count it found none more than 0.03 eV lower.", "With r²SCAN, VASP also relaxed the states that are stable or nearly so in a larger supercell, of 128 atoms whose images lie 15.7 Å apart, and corrected them likewise. That changed their energies by −0.04 eV at +1, −0.11 eV at 0 and +0.05 eV at −1. In that cell they and the perfect crystal were last relaxed with four k-points in place of one, which by itself changed their energies by up to 0.04 eV, except that a state with a trapped or a widely spread carrier kept one, and takes that change from a state without it. HSE06 wasn't run in that cell, and its energies at those charges are given the same changes. Any other charge takes the change of the nearest one that was repeated.", "As the Fermi level rises through the gap, the defect's charge goes from +1 to 0. (+1/0) is shallow: no deeper state of its electron was found, and a hydrogen-like model with a calculated band mass of 0.28 free-electron masses binds it by roughly 0.022 eV. No negative state was found to be stable in the gap (though the crossing (+1/−1) lies only 0.13 eV inside the conduction band).", "Counting from the valence-band top, the study from r²SCAN's energies, in the same gap, has (+1/0) shallow, about 0.022 eV from the conduction-band bottom by a hydrogen-like model.", "At a charge of +1, it has 4 Si at 2.60 Å, where Ge had 4 Si at 2.40 Å.", "At a charge of −1 it can rearrange, but the best such structure that was found misses being stable by 0.28 eV where it comes nearest: it has 4 Si at 2.65 to 3.23 Å, where Ge had 4 Si at 2.40 Å, and lies 0.6 Å off the site, and one Si atom has moved 1.4 Å away from the defect's site.", "The defect's own relaxation in HSE06 gained 0.00 eV at +1, 0.00 eV at 0 and 0.02 eV at −1.", "A shallow level's depth isn't the hybrid's own, since the model takes the mass and permittivity that the study in r²SCAN used."], "on DD-RSH-CAM": ["Our DFT code then relaxed the perfect cell and three of the defect's structures in DD-RSH-CAM, on the same lattice. The perfect cell's atoms hardly moved. The valence-band top is the perfect cell's highest level, moved by DD-RSH-CAM's step from its k-point to the true top, and the gap of 1.0 eV is DD-RSH-CAM's by our DFT code. DD-RSH-CAM's share of exact exchange falls from 100% at short range to 8% at long range, which is the inverse of the crystal's electronic permittivity, and is half way between at 0.4 Å.", "A carrier is widely spread in the hybrid. Such an electron's level is less sure.", "At each structure's end our DFT code searched for a lower electronic state, with the net spin free. The atoms were held in that search, so it can miss a state that is lower only once they have moved. For the states that count it found none more than 0.03 eV lower.", "With r²SCAN, VASP also relaxed the states that are stable or nearly so in a larger supercell, of 128 atoms whose images lie 15.7 Å apart, and corrected them likewise. That changed their energies by −0.04 eV at +1, −0.11 eV at 0 and +0.05 eV at −1. In that cell they and the perfect crystal were last relaxed with four k-points in place of one, which by itself changed their energies by up to 0.04 eV, except that a state with a trapped or a widely spread carrier kept one, and takes that change from a state without it. DD-RSH-CAM wasn't run in that cell, and its energies at those charges are given the same changes. Any other charge takes the change of the nearest one that was repeated.", "As the Fermi level rises through the gap, the defect's charge goes from +1 to 0. (+1/0) lies 0.97 eV above the valence-band top and 0.04 eV below the conduction-band bottom. No negative state was found to be stable in the gap (though the crossing (0/−1) lies only 0.27 eV inside the conduction band).", "Counting from the valence-band top, the study from r²SCAN's energies, in HSE06's gap of 1.1 eV, has (+1/0) shallow, about 0.022 eV from the conduction-band bottom by a hydrogen-like model.", "At a charge of +1, it has 4 Si at 2.60 Å, where Ge had 4 Si at 2.40 Å. At a charge of 0, with one unpaired electron, it has 4 Si at 2.64 Å, where Ge had 4 Si at 2.40 Å.", "At a charge of −1 it can rearrange, but the best such structure that was found misses being stable by 0.27 eV where it comes nearest: it has 4 Si at 2.65 to 3.21 Å, where Ge had 4 Si at 2.40 Å, and lies 0.6 Å off the site, and one Si atom has moved 1.4 Å away from the defect's site.", "The defect's own relaxation in DD-RSH-CAM gained 0.00 eV at +1, 0.00 eV at 0 and 0.02 eV at −1. At a charge of 0 a carrier has a wide orbital, which in so small a cell gains up to 0.14 eV too much by exchange with itself, so it may be bound that much less."]}, "run_times": ["HSE06 single point, with a search for lower states, in our DFT code (54 atoms): 113 s on 8 vCPUs (AMD EPYC).", "HSE06 relaxation, with a search for lower states, in our DFT code, 4 runs (54 atoms): 66 to 455 s each on 8 vCPUs (AMD EPYC).", "HSE06 band edges of the host in our DFT code (2 atoms): 5 s on 16 vCPUs (AMD EPYC).", "DD-RSH-CAM single point, with a search for lower states, in our DFT code (54 atoms): 104 s on 8 vCPUs (AMD EPYC).", "DD-RSH-CAM relaxation, with a search for lower states, in our DFT code, 4 runs (54 atoms): 64 to 331 s each on 8 vCPUs (AMD EPYC, Intel Xeon).", "DD-RSH-CAM band edges of the host in our DFT code (2 atoms): 7 s on 16 vCPUs (AMD EPYC).", "HSE06 single point of a reference in our DFT code, 2 runs (2 atoms): 16 s each on 8 vCPUs (AMD EPYC).", "r²SCAN single point, with a search for lower states, in our DFT code, 2 runs (54 atoms): 35 to 60 s each on 8 vCPUs (AMD EPYC).", "r²SCAN single point of a reference in our DFT code, 2 runs (2 atoms): 4 to 6 s each on 8 vCPUs (AMD EPYC)."]}